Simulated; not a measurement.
{"formula": "AcMgPuO6", "space_group": "P312", "property": "relaxed structure and formation energy", "method": {"name": "r²SCAN", "program": "dft", "known_error": "On compounds of Pa to Cm in our tests, with or without rVV10, it missed over 50 measured formation enthalpies by 0.07 to 0.08 eV per atom and 147 volumes by 2.2% on average."}, "notes": ["A learned potential took the relaxation's first steps, and DFT finished it. No distortion of lower symmetry was looked for, except any that an order of spins or orbitals brings, so the crystal may be unstable against one.", "The values with spin–orbit coupling rest on a further run, with no atom moved and the spins started along c. All the others leave it out. With Pa to Cm we haven't tested the coupling's effect on the formation energy against measurement, and it can differ much between functionals and between programs.", "The hull is built from a list of measured and predicted phases of these elements, in the same method. Most of those were relaxed by a learned potential and then loosely by DFT, which in a few left the potential's cell as it was.", "In our tests the cohesive energies of Th to Cm missed by up to 1 eV per atom.", "The density takes Pu's mass number as 244.", "The formation energy is relative to hcp Mg, fcc Ac, distorted δ-Pu (not its usual form, antiferromagnetic in r²SCAN, unlike the real metal) and O₂ molecules.", "Our list of phases has no other structure of this formula, so none was compared.", "A partly filled 5f shell has several states in r²SCAN, and a calculation can end in one that is up to 0.1 eV per atom above the lowest, with another gap and another ranking of the magnetic orders.", "The moments on plutonium are the spins alone, without the orbital moment, which opposes the spin and is usually as large or larger. The real moments on plutonium, and their order, may be quite different, or they may vanish.", "Actinium and plutonium have no stable isotopes, so this crystal is radioactive.", "With spin–orbit coupling a gap in r²SCAN is usually too narrow, so it needn't be nearer the real one than the gap without.", "r²SCAN can choose the wrong magnetic order, or give one to a crystal that really has none."], "caution": "Some of these results are doubtful; see the notes after them.", "values": {"formation_energy_eV_per_atom": -2.941, "energy_above_hull_meV_per_atom": 4, "cohesive_energy_eV_per_atom": 5.78, "band_gap_eV": 1.82, "gap_is_direct": true, "least_direct_gap_eV": 1.82, "density_g_per_cm3": 7.26, "volume_Å3_per_atom": 15.03, "magnetic_order": "ferromagnetic", "kind_of_order_is_decided_in_this_method": false, "net_moment_μB_per_formula_unit": 1.0, "formation_energy_with_spin_orbit_eV_per_atom": -3.014, "band_gap_with_spin_orbit_eV": 1.41, "dimensions_of_bonding": 3, "is_polar": false, "nearest_neighbours_Å": {"Pu–O": 2.0, "Mg–O": 2.09, "Ac–O": 2.53}, "neighbours": {"Mg": "6 O at 2.09 Å [MgO₆ octahedron, angles 79 to 94°]", "Ac": "6 O at 2.53 Å [AcO₆ octahedron, angles 85 to 97°]", "Pu": "6 O at 2.00 Å [PuO₆ octahedron, angles 83 to 94°]", "O": "1 Pu at 2.00 Å, 1 Mg at 2.09 Å and 1 Ac at 2.53 Å"}, "shortest_distances_of_other_pairs_Å": {"Mg–Pu": 3.11}, "lowest_mixture_of_other_formulas": [{"formula": "AcPuO4", "space_group": "C2/c", "share_of_atoms": 0.667, "formation_energy_eV_per_atom": -3.421, "structure_is_from": "our own calculations"}, {"formula": "MgO", "space_group": "Fm-3m", "share_of_atoms": 0.222, "formation_energy_eV_per_atom": -2.973, "structure_is_from": "the Materials Project"}, {"formula": "O2", "space_group": "C2/m", "share_of_atoms": 0.111, "formation_energy_eV_per_atom": -0.028, "structure_is_from": "the Materials Project"}], "energy_above_that_mixture_meV_per_atom": 4}, "structure": {"cell": {"a": 5.389, "c": 5.377}, "sites": [["Mg", "1a", 0, 0, 0], ["Ac", "1d", "1/3", "2/3", 0.5], ["Pu", "1e", "2/3", "1/3", 0], ["O", "6l", 0.3466, 0.0401, 0.2077]], "relaxed_in": "r²SCAN", "before_relaxation": {"source": "a calculated one from the Alexandria database", "space_group": "P312", "cell": {"a": 5.442, "c": 5.388}, "sites": [["Mg", "1a", 0, 0, 0], ["Ac", "1d", "1/3", "2/3", 0.5], ["Pu", "1e", "2/3", "1/3", 0], ["O", "6l", 0.3475, 0.0388, 0.2089]]}}, "notes_on_the_results": {"notes": ["Another state ties with parallel spins, which are shown by convention.", "The lowest orders that were compared lie within 1 meV per magnetic atom of each other, so in this method the crystal would order only below about 10 K, if at all, unless other pairs of spins couple more strongly.", "Through its 6 O, Mg shares edges with 3 Pu, and corners with 6 Ac. Through its 6 O, Ac shares corners with 6 Mg and 6 Pu. Through its 6 O, Pu shares edges with 3 Mg, and corners with 6 Ac.", "The magnetic order is undecided, since the lowest states are too close to rank with confidence.", "The gap depends on the order: in r²SCAN and on the same k-points, another state, with opposed spins and no net moment, has a gap that is 0.06 eV wider.", "The band gap is direct, at Γ. Both edges of the gap belong to the majority spin. r²SCAN puts the filled 5f levels of plutonium too high and the empty ones too low, so the real gap may be much wider than r²SCAN's, as it was by 1.5 to 2 eV in our tests of three dioxides."]}, "run_times": {"relaxation_and_ground_state": ["The learned potential PET-OMat, first guess at the structure, which DFT may not use (9 atoms): 9 s on 4 vCPUs (Intel Xeon).", "r²SCAN single point, 8 runs: from 4 s (9 atoms, 4×4×4 k-mesh, light settings) to 78 s (18 atoms, 32 k-points, spin-polarised, light settings) on 4 vCPUs (AMD EPYC), summing to 4.6 min.", "r²SCAN single point, 5 runs (spin-polarised): from 13 s (9 atoms, 81 k-points) to 34 s (18 atoms, 32 k-points, light settings) on 16 vCPUs (AMD EPYC), summing to 1.9 min.", "r²SCAN relaxation (9 atoms, 81 k-points, spin-polarised, 6 steps): 75 s on 4 vCPUs (AMD EPYC).", "r²SCAN single point with band energies (9 atoms, 392 k-points, bands at 65 k-points, spin-polarised): 23 s on 16 vCPUs (AMD EPYC).", "r²SCAN single point with band energies, 2 runs (9 atoms, spin-polarised): 35 s (392 k-points, bands at 3 k-points) and 35 s (4×4×4 k-mesh, bands at 8 k-points) on 4 vCPUs (AMD EPYC).", "r²SCAN+SOC single point with band energies (9 atoms, 4×4×4 k-mesh, bands at 8 k-points): 2.2 min on 4 vCPUs (AMD EPYC).", "r²SCAN+SOC single point with band energies (9 atoms, 4×4×4 k-mesh, with a search for the band edges over many further k-points): 80 s on 16 vCPUs (AMD EPYC).", "Together these used 95 vCPU-minutes."]}}